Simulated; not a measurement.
{"conductor": "W (bcc)", "boundary": "Σ67 (972)[-111] symmetric tilt boundary", "disorientation_deg": 24.4, "series": ["The resistance of grain boundaries in W (bcc): symmetric tilt about [-111]", "The resistance of the Σ67 (972)[-111] symmetric tilt boundary in cubic conductors"], "method": "Landauer transmission at zero bias between two semi-infinite perfect crystals, from plane-wave PAW DFT in our DFT code, in r²SCAN, PBEsol, LAK (the meta-GGA of Lebeda, Aschebrock and Kümmel) and PBEsol+SOC (with spin–orbit coupling), all on one structure. The junction's potential comes from a slab of 195 atoms, with about 15 Å or more of each crystal, k-points that span 38 Å or more, a Gaussian smearing of 0.1 eV and no search for lower electronic states. Each crystal's potential comes from a bulk run of its own. The plane waves fade out smoothly around 330 eV in r²SCAN, 330 eV in PBEsol, 570 eV in LAK and 330 eV in PBEsol+SOC. The conductance per area, G, is averaged over the electrons' energies at 300 K, with the atoms at rest, and is summed over 812 inequivalent k-points in r²SCAN, which the program refined. With G₁ and G₂ the perfect crystals' ballistic conductances, the specific resistance is 1/G − (1/G₁ + 1/G₂)/2, a formula that takes the arriving electrons' directions to be randomised. 1 fΩ m² is 10⁻¹⁵ Ω m². In r²SCAN, PBEsol, LAK and PBEsol+SOC we left out the program's second self-consistent run, at 300 K and on refined k-points.", "structure_found_by": "The clean boundary is flat, ordered and at 0 K. 1,509 trials on interatomic potentials, ranked by the learned potential PET-MAD, proposed its forms. r²SCAN relaxed the best in a periodic bicrystal, whose boundaries are about 18 Å apart, and this is the lowest that ended soundly, or the simplest that ties with it. It was then set between two perfect crystals at r²SCAN's lattice, which were held at the offset of that bicrystal's grains, and r²SCAN relaxed the 24 Å between them again, in a slab with about 7 Å or more of each.", "tests": "On 15 ordered grain boundaries in 11 conductors, 25 Å of each crystal in the slab changed the resistance by at most 0.5%. Relaxing a region about 10 Å thicker around each of those boundaries changed its resistance by at most 2%. As a second code, SIESTA with TBtrans repeated 200 of our smaller ordered boundaries in PBEsol, on the same structures and by the same formula. Of those, 95 had a guest, and 183 were drawn at random. It gave no result on 2 more. Our DFT code's whole resistance differed from SIESTA's by a median 1.3%, and by at most 20%.", "lab_check": "This method missed its lab check. As a share of what measured polycrystals show for each boundary crossed, which is itself uncertain by up to twofold, the median resistance of clean coincidence boundaries was about 90% in Al, 20% in Cu and 20% in Ni. Against less certain measurements it was about 50% in Au and 80% in Mo. Aluminium's coherent twin resisted 9 times as much as in its one measurement, in each of two programs. Earlier studies by this method missed too, as real boundaries in bulk metals resisted more than the calculated ones.", "doubts": ["Some of these results are doubtful; see the notes after them."], "results": {"r²SCAN": {"specific_resistance_fOhm_m2": 1.32, "conductance_per_fOhm_m2": 0.3934, "perfect_crystal's_ballistic_conductance_per_fOhm_m2": 0.821, "percent_of_channels_reflected": 52.1, "program's_estimate_of_the_k_sum's_error_in_the_conductance_percent": 0.9}, "PBEsol": {"specific_resistance_fOhm_m2": 1.19, "conductance_per_fOhm_m2": 0.4356, "perfect_crystal's_ballistic_conductance_per_fOhm_m2": 0.904, "percent_of_channels_reflected": 51.8, "program's_estimate_of_the_k_sum's_error_in_the_conductance_percent": 0.9}, "LAK": {"specific_resistance_fOhm_m2": 1.59, "conductance_per_fOhm_m2": 0.3347, "perfect_crystal's_ballistic_conductance_per_fOhm_m2": 0.715, "percent_of_channels_reflected": 53.2, "program's_estimate_of_the_k_sum's_error_in_the_conductance_percent": 0.9}, "PBEsol+SOC": {"specific_resistance_fOhm_m2": 1.42, "conductance_per_fOhm_m2": 0.3669, "perfect_crystal's_ballistic_conductance_per_fOhm_m2": 0.768, "percent_of_channels_reflected": 52.2, "program's_estimate_of_the_k_sum's_error_in_the_conductance_percent": 0.9}}, "range_across_methods_as_percent_of_their_mean": 29.0, "resistivity_that_one_such_boundary_across_a_line_every_10_nm_would_add_uOhm_cm": {"r²SCAN": 13.2, "PBEsol": 11.9, "LAK": 15.9, "PBEsol+SOC": 14.2}, "copper_calculated_likewise": {"boundary": "Σ5 (210)[001] symmetric tilt boundary", "specific_resistance_fOhm_m2": {"r²SCAN": 0.142, "PBEsol": 0.14, "LAK": 0.146}, "this_boundary's_over_that": {"r²SCAN": 9.3, "PBEsol": 8.5, "LAK": 11}}, "the_boundary": {"about": "In r²SCAN, for the clean boundary in the periodic bicrystal. A bond joins atoms within 3.83 Å. An atom is disturbed if its neighbours lie, as a root mean square, over a tenth of the shortest bond from their places in either grain.", "lattice_constants_A": [3.169, 3.169, 3.169], "energy_J_m2": 2.621, "excess_volume_A3_per_A2": 0.3, "repeat's_area_A2": 58.1, "the_boundary's_plane_is": "no mirror or glide plane", "disturbed_atoms_per_nm2": 29.2, "net_bonds_missing_per_nm2": 6.9, "shortest_distances_A": {"bicrystal": {"W–W": 2.51}, "bulk": {"W–W": 2.74}}}, "its_electrons": {"method": "r²SCAN", "percent_reflected_at_0.15_eV_below_the_Fermi_level_at_it_and_0.15_eV_above": [50, 52, 55], "least_and_most_Bader_charge_e": {"between_the_crystals": {"W": [-0.19, 0.13]}, "in_the_lower_crystal": {"W": 0.02}}}, "structure": {"repeat_in_the_plane_A": [[2.7444, 0.0, 0.0], [0.9148, 21.1793, 0.0]], "lower_crystal": {"fills_the_heights_below_A": 5.742, "vectors_A": [[2.7444, 0.0, 0.0], [0.9148, 21.1793, 0.0], [-0.9148, -9.3252, 0.2738]], "atoms_A": [["W", 2.101, 18.914, 8.89]]}, "atoms_between_A": [["W", 2.103, 15.603, 5.884], ["W", 1.186, 6.263, 6.138], ["W", 1.177, 18.127, 6.438], ["W", 3.011, 8.796, 6.684], ["W", 3.008, 20.642, 6.989], ["W", 2.095, 11.336, 7.234], ["W", 1.182, 1.978, 7.528], ["W", 1.182, 13.87, 7.795], ["W", 0.274, 4.506, 8.053], ["W", 3.007, 16.401, 8.356], ["W", 2.105, 7.05, 8.579], ["W", 2.093, 18.92, 8.93], ["W", 1.185, 9.605, 9.133], ["W", 0.271, 0.248, 9.487], ["W", 3.015, 12.143, 9.699], ["W", 2.108, 2.752, 9.996], ["W", 2.089, 14.667, 10.268], ["W", 1.195, 5.289, 10.481], ["W", 1.176, 17.192, 10.843], ["W", 3.022, 7.852, 10.999], ["W", 3.001, 19.712, 11.438], ["W", 2.092, 10.416, 11.585], ["W", 1.186, 1.022, 11.991], ["W", 1.183, 12.928, 12.168], ["W", 0.291, 3.527, 12.423], ["W", 3.01, 15.45, 12.743], ["W", 2.129, 6.094, 12.874], ["W", 2.077, 17.985, 13.324], ["W", 1.182, 8.674, 13.406], ["W", 1.153, 20.501, 14.001], ["W", 2.983, 11.203, 14.101], ["W", 2.112, 1.81, 14.51], ["W", 2.108, 13.686, 14.632], ["W", 1.244, 4.339, 14.778], ["W", 1.214, 16.255, 15.199], ["W", 0.341, 6.968, 15.232], ["W", 2.861, 18.687, 15.818], ["W", 1.949, 9.368, 15.848], ["W", 1.156, 0.138, 16.625], ["W", 1.152, 11.978, 16.689], ["W", 3.116, 14.578, 16.977], ["W", 2.239, 5.359, 16.977], ["W", 0.391, 2.783, 16.979], ["W", 2.639, 9.857, 18.215], ["W", 3.554, 19.187, 18.237], ["W", 0.654, 7.266, 18.536], ["W", 1.568, 16.573, 18.591], ["W", 1.419, 4.524, 19.194], ["W", 2.376, 13.92, 19.339], ["W", 2.369, 1.996, 19.453], ["W", 0.712, 11.501, 19.966], ["W", 1.628, 20.775, 20.096], ["W", 1.601, 8.911, 20.53], ["W", 2.509, 18.231, 20.629], ["W", 2.459, 6.374, 20.996], ["W", 3.382, 15.736, 21.149], ["W", 0.593, 3.784, 21.537], ["W", 1.566, 13.214, 21.816], ["W", 1.545, 1.287, 22.024], ["W", 2.491, 10.659, 22.395], ["W", 3.397, 19.951, 22.565], ["W", 0.654, 8.102, 22.935], ["W", 1.568, 17.444, 23.112], ["W", 1.546, 5.56, 23.445], ["W", 2.473, 14.94, 23.679], ["W", 2.457, 3.026, 23.98], ["W", 0.651, 12.402, 24.273], ["W", 0.641, 0.506, 24.501], ["W", 1.561, 9.855, 24.83], ["W", 2.471, 19.171, 25.044], ["W", 2.477, 7.309, 25.365], ["W", 3.393, 16.659, 25.597], ["W", 0.638, 4.776, 25.896], ["W", 1.558, 14.136, 26.162], ["W", 1.553, 2.245, 26.435], ["W", 2.473, 11.599, 26.729], ["W", 3.382, 20.904, 26.979], ["W", 0.645, 9.056, 27.274], ["W", 1.555, 18.382, 27.524], ["W", 1.555, 6.519, 27.818], ["W", 2.469, 15.859, 28.08], ["W", 2.467, 3.989, 28.358], ["W", 0.639, 13.334, 28.633], ["W", 0.639, 1.467, 28.902], ["W", 1.564, 10.803, 29.18]], "upper_crystal": {"fills_the_heights_above_A": 29.313, "vectors_A": [[-2.7444, 0.0, 0.0], [-0.9148, -21.1793, 0.0], [0.9148, 9.3252, 0.2738]], "atoms_A": [["W", 1.559, 2.265, 26.439]]}}, "notes_on_the_results": {"doubts": ["In the transmission's longer slab r²SCAN leaves a force of 0.11 eV/Å on a relaxed atom."]}, "run_times": ["r²SCAN relaxation between two leads, in our DFT code (137 atoms): 31 s on one H100.", "r²SCAN transmission in our DFT code (195 atoms): 10,913 s on 32 vCPUs (Intel Xeon).", "PBEsol transmission in our DFT code (195 atoms): 11,563 s on 32 vCPUs (Intel Xeon).", "LAK transmission in our DFT code, in which at least one calculation stopped for want of memory (195 atoms): 1,169 s on 32 vCPUs (Intel Xeon).", "LAK transmission in our DFT code (195 atoms): 579 s on one H100.", "PBEsol+SOC transmission in our DFT code (195 atoms): 3,188 s on one H100."]}